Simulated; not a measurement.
{"formula": "TiFe2Pt9", "space_group": "P4/mmm", "property": "magnetic ground state among collinear orders", "method": {"name": "r²SCAN", "program": "dft", "known_error": "On metals of V to Ni other than oxides and halides in our tests, it told rightly whether a magnet has a net moment or is an antiferromagnet in 82 of 96, made strong magnets' net moments 14% too large on average, and gave moments to 13 of 22 that have no magnetic order. Its competing phases and elements may have used any of our builds. Put on one zero, their energies agreed within 0.13 meV per atom in nine of ten, but about one magnetic run in fifty ended in another state."}, "notes": ["The moments are spins alone, and a site's is that within a sphere whose radius is about 0.4 of its atom's shortest bond.", "A label such as Pt4 counts that element's sites, in the structure's order.", "The values with spin–orbit coupling rest on a further run, with no atom moved and the spins started along c. All the others leave it out.", "Plain r²SCAN's moments in the antiferromagnetic metals that we tested were about right where the measured ones are large, but 1 to 2 μB too high where those are about 2 μB or less. Plain r²SCAN also gives moments, small or large, to many metals that have no magnetic order."], "caution": "Some of these results are doubtful; see the notes after them.", "values": {"magnetic_order": "antiferromagnetic", "kind_of_order_is_decided_in_this_method": true, "net_moment_μB_per_formula_unit": 0.0, "site_moments_μB": {"Fe": [3.61, -3.61], "Pt4": [0.05, -0.05, 0.0]}, "with_spin_orbit": {"sizes_of_spin_moments_μB": {"Fe": 3.6}}, "without_it_on_the_same_k_points": {"sizes_of_spin_moments_μB": {"Fe": 3.61}}, "list_of_orders": [{"order": "the ground state's order (spins opposed in all of the Fe–Fe pairs at 3.83 Å, half at 3.90 Å and none at 7.85 Å)", "energy_meV_per_magnetic_atom": -63}, {"order": "spins opposed in all of the Fe–Fe pairs at 3.83 Å, half at 3.90 Å and all at 7.85 Å", "energy_meV_per_magnetic_atom": -59}, {"order": "spins opposed in none of the Fe–Fe pairs at 3.83 Å, half at 3.90 Å and none at 7.85 Å", "energy_meV_per_magnetic_atom": -56}, {"order": "spins opposed in none of the Fe–Fe pairs at 3.83 Å, half at 3.90 Å and all at 7.85 Å", "energy_meV_per_magnetic_atom": -53}, {"order": "parallel spins", "energy_meV_per_magnetic_atom": 0}]}, "structure": {"cell": {"a": 3.894, "c": 11.695}, "sites": [["Ti", "1a", 0, 0, 0], ["Fe", "2g", 0, 0, 0.3375], ["Pt", "1c", 0.5, 0.5, 0], ["Pt", "2e", 0, 0.5, 0.5], ["Pt", "2h", 0.5, 0.5, 0.3332], ["Pt", "4i", 0, 0.5, 0.1661]], "relaxed_in": "r²SCAN", "starting_structure": "a calculated one from the Alexandria database"}, "ground_state": {"method": "r²SCAN", "program": "dft", "energy_above_hull_meV_per_atom": 0}, "notes_on_the_results": {"notes": ["By their coarse meshes of k-points, the list's energies can be several meV off.", "Spins are opposed in all of the Fe–Fe pairs at 3.80 Å and in half at 3.89 Å. The spins form (101) layers 1.2 to 2.5 Å apart, two up and two down.", "This is the lowest state found from 14 collinear starts. The list's distances and energies, per Fe, are from rougher runs with fewer k-points, on the structure relaxed from parallel spins. With the two compared states relaxed and with the full k-points, this state lies 66 meV per Fe below parallel spins. The list leaves out further states, from −36 up."]}}